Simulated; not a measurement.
{"formula": "PdSn4", "space_group": "Ccce", "property": "orbital make-up of the electronic states", "method": {"name": "r²SCAN, with Löwdin's projections of the states", "program": "our DFT code", "known_error": "In our tests on 61 crystals, our DFT code and VASP agreed within 0.05 eV on a centre and 1 point on a share nine times in ten, but another choice of orbitals often changes a share by 10 to 60% of itself, and typically moves a centre by 0.1 eV, or by 0.3 for an early metal's d and 0.7 for a metal's p."}, "notes": ["Our DFT code projects the states on free atoms' orbitals, made orthogonal by Löwdin's method, and our own script averages over energy, so counts and shares are approximate.", "A shell's centre is the mean energy of the middle 80% of its filled states, over all its element's atoms, and its marks are the means around their 10% and 90% points. Its count includes its share of the bonds, so a formally empty shell has one too.", "Energies are from the Fermi level, and states are counted down to −12 eV, or −17 for Sn 5s and Sn 5p. A shell may have gaps between its marks, so its centre is a mean and needn't be a level. Weight in a distant band can pull a mark far out, and the centre too.", "Densities of states are of both spins, and are converged to about 5%, except beside narrow peaks and in dips. Those at the Fermi level are averaged over about 0.1 eV, so beside a steep edge they take in its tail.", "The rest of the states lies in shells that aren't named, such as most elements' outer s, or in no orbital, as between the atoms. Most metals' empty p shells aren't projected on, so their neighbours' counts and shares take in part of that weight.", "These states are calculated without spin–orbit coupling, which would split Sn 5p.", "The remaining notes are on the crystal's structure and ground state.", "r²SCAN puts grey tin, the reference for Sn, about 0.1 eV per atom too far below white tin, the metal (against the real difference in Mehl et al., arXiv:2010.07168). So a metal's formation energy can be about 0.1 eV too high for each Sn atom, as our fit to measured intermetallics also finds, with a wide scatter. That changes its energy above the hull only where elemental Sn is a competing phase."], "values": {"filled_shells": {"Pd 4d": {"electrons_per_atom": 9.3, "centre_eV": -3.79, "lower_mark_eV": -5.4, "upper_mark_eV": -2.4}, "Sn 5s": {"electrons_per_atom": 1.6, "centre_eV": -6.88, "lower_mark_eV": -10.0, "upper_mark_eV": -1.9}, "Sn 5p": {"electrons_per_atom": 2.4, "centre_eV": -3.32, "lower_mark_eV": -8.3, "upper_mark_eV": -0.6}}, "states_at_the_fermi_level_per_eV_per_atom": 0.32, "mean_states_per_eV_per_atom_in_ranges_from_the_fermi_level": {"−1.5 to 0 eV": 0.43, "−0.3 to 0 eV": 0.37, "0 to 0.3 eV": 0.33, "0 to 1.5 eV": 0.39}, "shares_at_the_fermi_level_percent": {"Sn 5p": 69, "Sn 5s": 17, "Pd 4d": 9, "the rest": 4}, "states_at_the_fermi_level_per_eV_per_atom_of_its_element": {"Pd 4d": 0.15, "Sn 5s": 0.068, "Sn 5p": 0.27}}, "structure": {"origin_choice": 2, "cell": {"a": 6.478, "b": 11.571, "c": 6.442}, "sites": [["Pd", "4a", 0, 0.25, 0.25], ["Sn", "16i", 0.1711, 0.1243, 0.5808]], "relaxed_in": "r²SCAN", "starting_structure": "a measured one from the Crystallography Open Database"}, "ground_state": {"method": "r²SCAN", "program": "our DFT code", "energy_above_hull_meV_per_atom": 55, "magnetic_order": "none"}, "notes_on_the_results": {"notes": ["Within 1.5 eV of the Fermi level the density of states, per eV and atom and averaged over about 0.1 eV, is highest (0.49) at −0.45 eV. Within 1.5 eV of the Fermi level it is lowest (0.30) at −0.05 eV."]}, "run_times": {"this_property": ["Our DFT code, r²SCAN single point with density of states (10 atoms, 294 k-points, 1,440-point k-mesh for the density of states): 24 s on 16 vCPUs (AMD EPYC)."]}}